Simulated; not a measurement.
{"formula": "Cs4CaMg3F12", "space_group": "R-3m", "property": "Seebeck coefficient against doping and temperature", "of": {"carriers": "electrons"}, "method": {"name": "Boltzmann equation at a constant relaxation time, on HSE06's bands with spin–orbit coupling, as our own script fitted them to its levels and r²SCAN's", "program": "The DFT code and BoltzTraP2 26.3.1", "known_error": "In our only tests with gaps over 1 eV in r²SCAN, on three oxides and TiCoSb, whose gaps reach 2.2 eV, it fell short of all 14 measured coefficients, typically by a third. Our checks add no k-points between the lines that a note describes, so a value can occasionally be off by several times what they show, above all where many bands cross near an edge, as in a supercell."}, "notes": ["Each mass is that of one parabolic band with as many electrons and the same conductivity or Seebeck coefficient.", "The values without an axis are for grains of all orientations side by side.", "While one sign of carrier conducts, the coefficient depends on how the relaxation time changes with energy, and not on its length. The second set of values has scattering in proportion to the density of states, which in doped crystals missed measurements by more, nearly always falling short, and sometimes had the wrong sign.", "The highest power factor is sought among the dopings of 10¹⁷ to 10²¹ per cm³ that give the coefficient the carriers' own sign, and leave the Fermi level within 0.5 eV of the gap.", "Doping only moves the Fermi level in the static crystal's bands, which is crude at 10²¹ per cm³. Phonon drag and polarons are left out, and whether the crystal can be so doped or so heated isn't calculated.", "The remaining notes are on the crystal's structure and ground state.", "The gap of a halide in r²SCAN is typically 25 to 35% too narrow, by our tests."], "caution": "Some of these results are doubtful; see the notes after them.", "structure": {"cell": {"a": 6.236, "c": 29.892}, "sites": [["Cs", "6c", 0, 0, 0.1313], ["Cs", "6c", 0, 0, 0.2835], ["Ca", "3a", 0, 0, 0], ["Mg", "3b", 0, 0, 0.5], ["Mg", "6c", 0, 0, 0.409], ["F", "18h", 0.1383, 0.8617, 0.4565], ["F", "18h", 0.1573, 0.8427, 0.6246]], "relaxed_in": "r²SCAN", "starting_structure": "a measured one from the Crystallography Open Database"}, "values": {"net_doping_per_cm3": [1e+18, 1e+19, 1e+20, 1e+21], "seebeck_coefficient_microvolt_per_K": {"300 K": [-390, -200, -62, null], "600 K": [-480, -285, -114, null], "900 K": [-534, -337, -155, null]}, "seebeck_coefficient_with_scattering_by_density_of_states_microvolt_per_K": {"300 K": [-346, -160, -40, null], "600 K": [-434, -240, -80, null], "900 K": [-485, -289, -113, null]}, "seebeck_coefficient_by_axis_microvolt_per_K": {"a": {"300 K": [-390, -200, -62, null], "600 K": [-480, -285, -114, null], "900 K": [-533, -337, -154, null]}, "c": {"300 K": [-390, -201, -62, null], "600 K": [-481, -286, -115, null], "900 K": [-534, -337, -155, null]}}, "conductivity_over_relaxation_time_1e18_per_ohm_m_s": {"300 K": [0.062, 0.62, 5.9, null], "600 K": [0.06, 0.6, 5.8, null], "900 K": [0.059, 0.59, 5.7, null]}, "conductivity_over_relaxation_time_by_axis_1e18_per_ohm_m_s": {"a": {"300 K": [0.06, 0.6, 5.7, null], "600 K": [0.059, 0.58, 5.7, null], "900 K": [0.057, 0.57, 5.5, null]}, "c": {"300 K": [0.065, 0.65, 6.3, null], "600 K": [0.064, 0.64, 6.2, null], "900 K": [0.062, 0.62, 6.1, null]}}, "fermi_level_above_the_conduction_band_bottom_eV": {"300 K": [-0.05, 0.02, 0.17, null], "600 K": [-0.16, -0.03, 0.15, null], "900 K": [-0.29, -0.1, 0.13, null]}, "conductivity_mass_in_electron_masses": {"300 K": [0.45, 0.46, 0.48, null], "600 K": [0.47, 0.47, 0.48, null], "900 K": [0.48, 0.48, 0.49, null]}, "seebeck_mass_in_electron_masses": {"300 K": [0.45, 0.45, 0.46, null], "600 K": [0.45, 0.45, 0.46, null], "900 K": [0.45, 0.46, 0.46, null]}, "highest_power_factor_over_relaxation_time_1e10_W_per_m_K2_s": {"300 K": 2.8, "600 K": 7.7, "900 K": 14}, "doping_at_that_power_factor_per_cm3": {"300 K": 3e+19, "600 K": 7e+19, "900 K": 1e+20}, "seebeck_coefficient_at_that_power_factor_microvolt_per_K": {"300 K": -132, "600 K": -134, "900 K": -139}, "gap_of_these_bands_eV": 9.15}, "ground_state": {"method": "r²SCAN", "program": "dft", "energy_above_hull_meV_per_atom": 0, "magnetic_order": "none"}, "notes_on_the_results": {"notes": ["The bands are r²SCAN's, corrected by a fit to HSE06's own levels at 34 k-points. Near the edges the fit misses a point that is left out of it by about 7 meV, on average.", "The bands have a gap of 9.15 eV, against a gap of 7.97 eV in r²SCAN with spin–orbit coupling.", "Within 0.3 eV of their bottom, the conduction bands have minima at Γ (one valley).", "The sums count the calculated bands' states within 1.2 eV of the band edges, with BoltzTraP2's limit on the Fermi function's argument (fd._FD_XMAX) set to 60. For the second set, our script finds the mean squared velocity at each energy in bins of 0.005 meV, on up to eight randomly shifted k-meshes.", "BoltzTraP2 interpolated the bands from 146 k-points that symmetry leaves distinct, and misses further points near the edges by about 3 meV. The crystal's lattice planes lie up to 10.0 Å apart, so each k-point near a band edge was put on a line of 12 across the zone, at right angles to those planes. As a check, the sums were repeated with lines of half as many, and with a Fourier series that is smoother from one line to the next, each time with other random shifts. That changes the given tables of Seebeck coefficients and conductivities by 5% or less, with a coefficient's size taken as at least 86 μV/K and at most 500.", "A null Seebeck coefficient at one doping is where the Fermi level would lie over 0.5 eV beyond the gap, which wasn't calculated."]}, "run_times": {"this_property": ["r²SCAN+SOC single point with band energies, 5 runs (20 atoms, 32 k-points): from 11 s (bands at 4 k-points) to 42 s (bands at 56 k-points) on 16 vCPUs, summing to 1.9 min.", "Gaussian-process model of a hybrid's correction to the bands, 3 runs: 1 to 2 s each on 4 vCPUs (Intel Xeon), summing to 4 s.", "HSE06+SOC single point with band energies, 3 runs (20 atoms, 16 k-points, light settings): from 56 s (bands at 9 k-points) to 62 s (bands at 12 k-points) on 32 vCPUs (AMD EPYC), summing to 3.0 min.", "r²SCAN+SOC single point with band energies (20 atoms, 32 k-points, bands at 92 k-points): 49 s on 16 vCPUs (Intel Xeon).", "BoltzTraP2, band interpolation and Boltzmann transport, 3 runs (20 atoms, 27 bands): from 43 s (146 irreducible k-points) to 50 s (106 irreducible k-points) on 4 vCPUs (AMD EPYC), summing to 2.4 min.", "BoltzTraP2, band interpolation and search for valleys (20 atoms, 27 bands, 60 irreducible k-points): 2 s on 4 vCPUs (AMD EPYC).", "Together these used 2.5 vCPU-hours."]}}